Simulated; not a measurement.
{"formula": "Rb3Tb3NpS8", "space_group": "R-3m", "property": "orbital make-up of the electronic states", "method": {"name": "r²SCAN+rVV10, with Löwdin's projections of the states", "program": "our DFT code", "known_error": "In our tests on 61 crystals, our DFT code and VASP agreed within 0.05 eV on a centre and 1 point on a share nine times in ten, but another choice of orbitals often changes a share by 10 to 60% of itself, and typically moves a centre by 0.1 eV, or by 0.3 for an early metal's d and 0.7 for a metal's p."}, "notes": ["Our DFT code projects the states on free atoms' orbitals, made orthogonal by Löwdin's method, and our own script averages over energy, so counts and shares are approximate.", "A shell's centre is the mean energy of the middle 80% of its filled states, over all its element's atoms, and its marks are the means around their 10% and 90% points. Its count includes its share of the bonds, so a formally empty shell has one too.", "Energies are from the valence-band top, and states are counted down to −12 eV, or −17 for Rb 4p, Tb 5d, Np 6d and S 3p. A shell may have gaps between its marks, so its centre is a mean and needn't be a level. Weight in a distant band can pull a mark far out, and the centre too.", "In reality the 5f states of Np are much changed by spin–orbit coupling and by correlation, which are left out, so their figures are only a rough guide.", "The shares of the highest filled and the lowest empty state are means over any states that are degenerate with them. Those within 0.3 eV can differ, since a flatter band nearby can outweigh that state.", "The rest of the states lies in shells that aren't named, such as most elements' outer s, or in no orbital, as between the atoms. Most metals' empty p shells aren't projected on, so their neighbours' counts and shares take in part of that weight.", "The d shells of Tb and Np are wide enough to take in part of the neighbours' states, so their weight in the filled states can be too high.", "These states are calculated without spin–orbit coupling, which would split Rb 4p.", "The remaining notes are on the crystal's structure and ground state.", "Tb is calculated as trivalent, with its 4f electrons held in the core, so their moment and levels are left out. Its PAW file is pslibrary's, regenerated with an added f projector that was set by agreement with VASP.", "A partly filled 5f shell has several states in r²SCAN, and a calculation can end in one that is up to 0.1 eV per atom above the lowest, with another gap and another ranking of the magnetic orders.", "The ground state's moments on neptunium are the spins alone, without the orbital moments that spin–orbit coupling brings. The real moments on neptunium, and their order, may be quite different, or they may vanish.", "r²SCAN puts the filled 5f levels of neptunium too high and the empty ones too low, so the real gap may be much wider than r²SCAN's.", "The ground state's values with spin–orbit coupling are our DFT code's without it, plus the changes that VASP finds in r²SCAN, since our DFT code can't add it with our PAW files that hold 4f electrons in the core.", "r²SCAN+rVV10 can choose the wrong magnetic order, or give one to a crystal that really has none."], "caution": "The crystal's structure or ground state is in some doubt; see the notes after the results.", "structure": {"cell": {"a": 8.039, "c": 23.197}, "sites": [["Rb", "9d", 0.5, 0, 0.5], ["Tb", "9e", 0.5, 0, 0], ["Np", "3a", 0, 0, 0], ["S", "6c", 0, 0, 0.2692], ["S", "18h", 0.1638, 0.8362, 0.0635]], "relaxed_in": "r²SCAN+rVV10", "starting_structure": "a calculated one from the Alexandria database"}, "values": {"filled_shells": {"Rb 4p": {"electrons_per_atom": 6.0, "centre_eV": -10.62, "lower_mark_eV": -11.2, "upper_mark_eV": -10.4}, "Tb 5d": {"electrons_per_atom": 1.8, "centre_eV": null, "lower_mark_eV": null, "upper_mark_eV": -1.7}, "Np 6d": {"electrons_per_atom": 2.3, "centre_eV": null, "lower_mark_eV": null, "upper_mark_eV": -2.0}, "Np 5f": {"electrons_per_atom": 3.9, "centre_eV": -0.79, "lower_mark_eV": -2.0, "upper_mark_eV": -0.1}, "S 3p": {"electrons_per_atom": 4.8, "centre_eV": -2.04, "lower_mark_eV": -3.1, "upper_mark_eV": -1.1}}, "shares_within_0.3_eV_of_the_valence_band_top_percent": {"Np 5f": 67, "S 3p": 30, "Tb 5d": 1, "the rest": 2}, "shares_within_0.3_eV_of_the_conduction_band_bottom_percent": {"Np 5f": 82, "S 3p": 9, "Tb 5d": 6, "the rest": 2}, "shares_of_the_highest_filled_state_percent": {"Np 5f": 58, "S 3p": 40, "the rest": 2}, "shares_of_the_lowest_empty_state_percent": {"Np 5f": 82, "Tb 5d": 9, "S 3p": 6, "the rest": 2}}, "ground_state": {"method": "r²SCAN+rVV10", "program": "our DFT code", "energy_above_hull_meV_per_atom": 20, "magnetic_order_without_4f_moments": "antiferromagnetic"}, "notes_on_the_results": {"notes": ["Part of Tb 5d lies far down, among the s bands, which pull its lower mark down to −11.7 eV, and can pull its centre too, which comes out at −3.38 eV, so neither is given as a value.", "Part of Np 6d lies far down, among the s bands, which pull its lower mark down to −12.0 eV, and can pull its centre too, which comes out at −4.19 eV, so neither is given as a value.", "The highest energy at which Rb 4p holds most of the states is −10.22 eV, and the next band begins 6.40 eV above that.", "The remaining notes are on the crystal's structure and ground state.", "The spins lie 8.0 Å or more apart and hardly couple, so they would be paramagnetic at all but the lowest temperatures.", "The ground state's band edges weren't searched for again with spin–orbit coupling, so its gap with that may be too wide."]}, "run_times": {"this_property": ["Our DFT code, r²SCAN+rVV10 single point with density of states (30 atoms, 3×3×3 k-mesh, 245-point k-mesh for the density of states, spin-polarised): 17 min on 16 vCPUs (Intel Xeon)."]}}